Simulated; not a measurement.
{"formula": "Zn2GeSe4", "space_group": "I-4", "property": "piezoelectric response", "method": {"name": "r²SCAN, from the Berry phases and stresses of strained cells, the Born charges and the vibrations at Γ, at 0 K", "program": "dft", "known_error": "In our tests of r²SCAN on three crystals like wurtzite, d₃₃ was 2 to 20% from the measured one, and a soft crystal's coefficients, or those whose electrons' and atoms' parts largely cancel, can be much further off."}, "notes": ["The coefficients are the independent ones of one domain, in Voigt's notation, with x along a and y in the plane of a and b. e is for a held strain, and d for a free crystal. Both change sign in the inverted crystal.", "The remaining notes are on the crystal's structure and ground state.", "The gap in r²SCAN is typically 20 to 30% too narrow, by our tests."], "caution": "Some of these results are doubtful; see the notes after them.", "structure": {"cell": {"a": 5.485, "c": 11.12}, "sites": [["Zn", "2a", 0, 0, 0], ["Zn", "2c", 0, 0.5, 0.25], ["Ge", "2b", 0, 0, 0.5], ["Se", "8g", 0.2257, 0.2586, 0.631]], "relaxed_in": "r²SCAN", "starting_structure": "a calculated one from the Alexandria database"}, "values": {"largest_longitudinal_e_C_per_m2": 0.1, "largest_longitudinal_d_pC_per_N": 1.4, "largest_shear_d_pC_per_N": 2.8, "size_of_hydrostatic_d_pC_per_N": 0.0, "largest_longitudinal_g_mV_m_per_N": 15.5, "largest_thickness_coupling_k2_percent": 0.1, "largest_shear_thickness_coupling_k2_percent": 0.3, "largest_clamped_film_e31f_C_per_m2": 0.09, "largest_harvesting_figure_GPa": 0.1, "e_C_per_m2": {"e14": 0.07, "e15": 0.06, "e31": 0.02, "e36": 0.07}, "d_pC_per_N": {"d14": 2.2, "d15": 1.7, "d31": 0.4, "d36": 1.5}, "elastic_constants_GPa": {"C11": 68.8, "C12": 39.5, "C13": 30.5, "C33": 64.8, "C44": 33.1, "C66": 43.7, "C16": 2.2}}, "ground_state": {"method": "r²SCAN", "program": "dft", "energy_above_hull_meV_per_atom": 16, "magnetic_order": "none"}, "notes_on_the_results": {"notes": ["The longitudinal e is largest in size along (x, y, z) = (0.71, 0.40, 0.58), at +0.10 C/m². Of that, −0.51 comes from the electrons with the atoms held, and +0.61 from the atoms' shifts.", "A plate's most nearly longitudinal thickness vibration has a coupling k² of up to 0.1%, with the plate's normal along (x, y, z) = (0.73, 0.34, 0.60). Along it, the static permittivity with the cell held is 10.2, and the stiffness against stretching is 89 GPa. A shear thickness vibration's k² is up to 0.3%, with the normal along (x, y, z) = (0.89, 0.45, 0.00). Its motion is along (x, y, z) = (0.00, 0.00, 1.00), with an e of 0.09 C/m² in size and a stiffness at zero field of 33.1 GPa. The static permittivity along that normal is 10.1.", "In a film that its substrate holds in the plane, the transverse coefficient e₃₁,f, which is the charge on its faces for a stretch in the plane, is up to 0.09 C/m² in size, with the film's normal along (x, y, z) = (0.26, 0.96, 0.12). With that normal, e₃₁,f is +0.09 C/m² for a stretch along (x, y, z) = (0.66, −0.27, 0.70), against −0.09 for one across that. Of the +0.09, −0.41 comes from the electrons with the atoms held, and +0.50 from the atoms' shifts, to which the vibration at 182 cm⁻¹ (60% Zn and 39% Se, by kinetic energy) gives +0.25. The harvesting figure e₃₁,f²/ε is up to 0.10 GPa, with the normal along (x, y, z) = (0.27, 0.96, 0.12), where the film's relative permittivity is 10.1.", "In size, the largest longitudinal d is 1.4 pC/N, along (x, y, z) = (0.72, 0.38, 0.58). The largest voltage coefficient g of a plate with electrodes on its faces, which is d over the free crystal's permittivity, both along its normal, is 15.5 mV m/N, along (x, y, z) = (0.73, 0.38, 0.58). The largest shear coefficient of any cut is 2.8 pC/N in size, with the field along (x, y, z) = (0.31, 0.95, 0.00), and the shear in the plane normal to the field. The crystal isn't polar, so an equal pressure on all sides gives no polarisation.", "The electrons' and the atoms' parts largely cancel, so e and the figures that follow from it are rough.", "The remaining notes are on the crystal's structure and ground state.", "Another structure of this formula, one from the Materials Project in space group I-42m, lies 6 meV per atom below the crystal."]}, "run_times": {"this_property": ["r²SCAN DFPT Γ-point phonons, permittivity and Born charges with their ground state (7 atoms, 128 k-points, further k-points of its own for the field's response): 44 s on 16 vCPUs (AMD EPYC).", "r²SCAN single point with Berry-phase polarisation, 5 runs (7 atoms, 6×6×6 k-mesh): 8 to 63 s each on 4 vCPUs, summing to 2.3 min.", "Together these used 21 vCPU-minutes."]}}